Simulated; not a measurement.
{"subject": "Segregation of W in place of Al to the Σ7 (321)[-111] symmetric tilt boundary of RuAl (CsCl type)", "series": ["Guests in place of Al at the Σ7 (321)[-111] symmetric tilt boundary of RuAl (CsCl type), in which the guest changes", "W in place of Al at the grain boundaries of RuAl (CsCl type), in which the boundary changes"], "method": "Plane-wave PAW r²SCAN, at a cutoff of 450 eV, with no spin–orbit coupling, zero-point energy or entropy. The periodic cell has 180 sites and one guest for every 1.00 nm² of the boundary, 9.4 Å from its images. Its size is fixed, and its second boundary, whose atoms are held, is 12.2 Å away. The learned potential PET-MAD proposed forms at the boundary from 52 starts. r²SCAN relaxed 7 of those forms, mostly the likeliest to be lowest. The perfect crystal, in a cell of 128 sites, was searched likewise. Throughout, the perfect crystal included, the guest replaces one Al atom. It may prefer another sort of site, which isn't compared here. A guest beside a vacancy wasn't tried, and a large one may lie lower there. Relaxations ran to 0.015 eV/Å, looser than the program's default, on 4 k-points with a Gaussian smearing of 0.25 eV. Each energy is a single point on 23 k-points, at a smearing of 0.15 eV, with a search for lower electronic states, extrapolated to no smearing. In those the program solves a few k-points and interpolates to the rest, which isn't its default, and the search's trials take a coarser mesh. The other cells' meshes are about as dense. The other methods are such single points on r²SCAN's lowest structures, scaled to their own volume of RuAl: PBEsol (360 eV, lengths × 0.9975) and RPBE (360 eV, lengths × 1.0131). Neighbours are an element's atoms up to 1.25 times as far as its nearest. A segregation energy is a form's energy less that of the guest's lowest form in the perfect crystal, so a negative one means that the boundary binds it. Whether the guest would dissolve or precipitate isn't tested.", "known_errors": "In our tests on 6 cases in conducting compounds, twice the area moved the lowest segregation energy by 0.03 eV on average (3% of the mean size, and at most 0.05 eV), and the change in the work of separation by 0.02 eV on average (2% of the mean size, and at most 0.03 eV). Harder searches on other potentials found a form over 0.05 eV lower, in the bulk or at the boundary, in 1 of 20 random cases, and on the faces in 1 of 20. The wider cells were of NiAl, RuAl and TiN, the searches were in those, ZrN and TaN, and neither had a silicide or an antisite.", "lab_check": "Too few measurements could be compared to pass or fail our segregation energies in conducting compounds. Against the only one, a loosely measured free energy in NiAl, r²SCAN bound the guest too strongly, by 438% of the measured size.", "clean_boundary": {"method": "r²SCAN", "crystal": "CsCl type", "sigma": 7, "disorientation_deg": 38.21, "energy_J_m2": 1.542, "excess_volume_A": 0.24, "work_of_separation_J_m2": 3.82, "roomiest_hole_radius_A": 1.94, "roomiest_hole_radius_in_the_bulk_A": 1.67, "repeat_in_coincidence_cells": 1, "found_by": "A search of 764 trials on interatomic potentials, ranked by the learned PET-MAD, varied the grains' slide, the boundary's number of atoms and its repeat, at the crystal's composition. r²SCAN relaxed the lowest candidates, and this is the lowest of those that ended soundly, or the simplest that ties with it."}, "in_the_perfect_crystal": [{"form": "in place of Al", "r²SCAN": {"site_without_the_guest": {"neighbours": "8 Ru at a mean 2.58 Å and 6 Al at a mean 2.98 Å", "Voronoi_volume_A3": 13.3}, "guest_to_neighbours_A": {"Ru": [2.59, 2.59, 2.59, 2.59, 2.59, 2.59, 2.59, 2.59], "Al": [3.0, 3.0, 3.0, 3.0, 3.0, 3.0]}, "guest_Voronoi_volume_A3": 13.5, "largest_move_of_the_host_A": 0.03, "guest_Bader_charge_e": 0.91}}], "at_the_boundary": [{"form": "in place of Al, 2.9 Å from the plane", "such_places_per_nm2": 3.0, "r²SCAN": {"site_without_the_guest": {"neighbours": "8 Ru at a mean 2.61 Å and 6 Al at a mean 3.00 Å", "Voronoi_volume_A3": 13.6}, "guest_to_neighbours_A": {"Ru": [2.54, 2.56, 2.59, 2.59, 2.59, 2.6, 2.61, 2.87], "Al": [2.89, 2.94, 2.98, 3.04, 3.06, 3.21]}, "guest_Voronoi_volume_A3": 13.7, "largest_move_of_the_host_A": 0.06, "guest_Bader_charge_e": 0.88, "segregation_energy_eV": 0.19}}, {"form": "in place of Al, 2.8 Å from the plane", "such_places_per_nm2": 3.0, "r²SCAN": {"site_without_the_guest": {"neighbours": "8 Ru at a mean 2.65 Å and 5 Al at a mean 2.95 Å", "Voronoi_volume_A3": 14.1}, "guest_to_neighbours_A": {"Ru": [2.55, 2.56, 2.58, 2.58, 2.6, 2.6, 2.61, 2.99], "Al": [2.87, 2.93, 2.99, 3.05, 3.06, 3.38]}, "guest_Voronoi_volume_A3": 14.0, "largest_move_of_the_host_A": 0.23, "guest_Bader_charge_e": 0.86, "segregation_energy_eV": 0.31}}, {"form": "in place of Al, 2.3 Å from the plane", "such_places_per_nm2": 3.0, "r²SCAN": {"site_without_the_guest": {"neighbours": "8 Ru at a mean 2.61 Å and 6 Al at a mean 2.98 Å", "Voronoi_volume_A3": 13.4}, "guest_to_neighbours_A": {"Ru": [2.51, 2.53, 2.55, 2.55, 2.58, 2.6, 2.67, 2.97], "Al": [2.86, 2.89, 2.94, 2.97, 3.1, 3.25]}, "guest_Voronoi_volume_A3": 13.6, "largest_move_of_the_host_A": 0.09, "guest_Bader_charge_e": 0.83, "segregation_energy_eV": 0.38}}, {"form": "in place of Al, 1.5 Å from the plane", "such_places_per_nm2": 3.0, "r²SCAN": {"site_without_the_guest": {"neighbours": "7 Ru at a mean 2.58 Å and 6 Al at a mean 2.93 Å", "Voronoi_volume_A3": 13.6}, "guest_to_neighbours_A": {"Ru": [2.5, 2.52, 2.56, 2.59, 2.6, 2.64, 2.65], "Al": [2.82, 2.91, 2.92, 2.94, 3.0, 3.14]}, "guest_Voronoi_volume_A3": 13.8, "largest_move_of_the_host_A": 0.11, "guest_Bader_charge_e": 0.74, "segregation_energy_eV": 0.38}}, {"form": "in place of Al, 0.3 Å from the plane (the roomiest site)", "such_places_per_nm2": 3.0, "r²SCAN": {"site_without_the_guest": {"neighbours": "8 Ru at a mean 2.71 Å and 6 Al at a mean 3.19 Å", "Voronoi_volume_A3": 15.3}, "guest_to_neighbours_A": {"Ru": [2.54, 2.56, 2.58, 2.6, 2.61, 2.75, 2.84, 3.06], "Al": [3.0, 3.03, 3.06, 3.26, 3.31, 3.53]}, "guest_Voronoi_volume_A3": 15.2, "largest_move_of_the_host_A": 0.06, "guest_Bader_charge_e": 0.85, "segregation_energy_eV": 0.38}}, {"form": "in place of Al, on the plane (the tightest site)", "such_places_per_nm2": 3.0, "r²SCAN": {"site_without_the_guest": {"neighbours": "7 Ru at a mean 2.50 Å and 5 Al at a mean 2.90 Å", "Voronoi_volume_A3": 12.8}, "guest_to_neighbours_A": {"Ru": [2.44, 2.46, 2.52, 2.55, 2.55, 2.58, 2.58], "Al": [2.83, 2.89, 2.9, 2.94, 2.97]}, "guest_Voronoi_volume_A3": 13.1, "largest_move_of_the_host_A": 0.15, "guest_Bader_charge_e": 0.63, "segregation_energy_eV": 0.43}}], "lowest_form": {"segregation_energy_eV": {"r²SCAN": 0.19, "PBEsol": 0.2, "RPBE": 0.19}, "agreement": "The methods agree on the sign. In r²SCAN, PBEsol and RPBE the guest prefers the bulk. They span 0.01 eV, or 5% of the largest."}, "cohesion": {"method": "The cell is parted at the weakest cut that was found for the clean boundary (others may be as weak) by 13 Å of vacuum, with a dipole correction, and relaxed. The change in the work of separation is the guest's energy on the faces less that in its lowest form at the boundary (Rice and Wang's measure), so a positive one strengthens it and a negative one embrittles it. This is ideal brittle parting, with no plasticity, and it matters only as far as the guest gathers there. r²SCAN relaxed 3 of the potential's forms on the faces.", "lab_check": "Too few measurements could be compared to pass or fail our changes to cohesion in conducting compounds. r²SCAN had the right sign for 0 of 2 guests that mechanical tests find to strengthen NiAl's boundaries, or for 2 of 2 with the guest left where the cut finds it. No other compound was checked.", "doubts": ["Some of these results are doubtful; see the notes after them."], "with_the_guest_in_its_lowest_form_on_or_just_under_either_face": {"form": "in place of Al, 3.1 Å beneath the outermost plane of a face that ends in Al and Ru", "r²SCAN": {"site_without_the_guest": {"neighbours": "8 Ru at a mean 2.59 Å and 6 Al at a mean 2.96 Å", "Voronoi_volume_A3": 13.3}, "guest_to_neighbours_A": {"Ru": [2.57, 2.58, 2.59, 2.6, 2.6, 2.61, 2.61, 2.64], "Al": [2.94, 2.96, 2.99, 2.99, 3.01, 3.05]}, "guest_Voronoi_volume_A3": 13.5, "largest_move_of_the_host_A": 0.07, "guest_Bader_charge_e": 0.92, "change_in_work_function_eV": -0.02, "segregation_energy_eV": 0.06}, "change_in_work_of_separation_eV_per_guest": {"r²SCAN": -0.14, "PBEsol": -0.19, "RPBE": -0.18}, "at_this_coverage": {"r²SCAN": {"J_m2": -0.02, "percent_of_the_clean_work": -0.6}}, "agreement": "The methods agree on the sign. In r²SCAN, PBEsol and RPBE it lowers the work of separation of the boundary. They span 0.05 eV, or 26% of the largest."}, "with_the_guest_left_where_that_cut_finds_it": "the same form", "notes_on_the_results": {"doubts": ["In r²SCAN, on the faces, the cell without the guest is magnetic, which may be an artefact."]}}, "structure": {"about": "The lowest form at the boundary, relaxed in r²SCAN, in Å, from the guest outwards. The boundary is normal to z.", "cell": [[8.611, -6.444, 0.0], [6.889, 6.444, 0.0], [0.0, 0.0, 24.395]], "atoms": "W 0.00 0.00 0.00; Ru -0.82 -1.82 1.57; Ru -0.95 2.25 0.76; Ru -0.89 -0.48 -2.38; Ru 2.59 0.00 0.05; Ru 0.81 1.82 -1.66; Ru -2.59 -0.02 0.05; Ru 0.83 -2.33 -0.83; Ru 0.80 0.40 2.72; Al 1.63 2.29 0.69; Al 1.75 -1.83 1.51; Al 1.72 -0.47 -2.39; Al -1.79 1.81 -1.66; Al -1.77 -2.35 -0.82; Al -1.78 0.35 2.64; Al 0.00 2.80 2.93; Al -3.45 -1.83 1.50; Al 3.40 1.82 -1.66; Al -0.04 4.12 -0.83; Al 3.41 -2.35 -0.83; Al -3.46 -0.48 -2.38; Al -0.12 -4.20 0.68; Al -0.05 -2.79 -3.22; Al -3.57 2.25 0.68; Al -0.09 1.35 -4.07; Al 3.40 0.36 2.67; Ru -0.94 -1.64 4.19; Ru 2.54 2.74 2.98; Ru -2.60 2.75 2.95; Ru 0.83 -3.69 2.97; Al 1.62 -1.59 4.26; Ru 4.22 2.23 0.76; Ru 4.28 -0.48 -2.37; Ru 0.83 -0.92 -4.77; Ru 2.48 -4.20 0.75; Ru 4.33 -1.78 1.55; Ru -2.61 4.11 -0.82; Ru -0.90 3.65 -3.21; Ru 2.53 -2.79 -3.21; Ru 2.51 1.36 -4.04; Ru 0.88 4.65 1.57; Ru -2.62 -2.78 -3.21; Ru -4.34 -2.32 -0.83; Ru -4.36 1.79 -1.65; Ru -0.91 -4.64 -1.65; Al -1.74 -3.67 2.93; Ru -2.65 1.35 -4.04; Al -5.17 0.00 0.02; Al -1.74 -0.94 -4.77; Ru -4.36 0.39 2.76; Al 1.69 3.68 -3.24; Al -1.73 4.66 1.51; Al 1.66 -4.65 -1.67; Al 5.22 0.00 0.02; Ru -1.10 2.45 5.07; Al -0.03 0.16 5.75; Al -3.55 -1.60 4.27; Al 3.46 -3.66 2.90; Al 1.45 2.47 5.18; Al 3.43 -0.93 -4.74; Al -3.50 3.66 -3.21; Ru 4.24 -1.65 4.18; Ru 2.56 0.21 5.68; Ru -2.61 0.20 5.68; Ru 0.79 4.81 4.18; Ru 0.79 3.20 -5.61; Ru -4.32 -0.91 -4.78; Ru -6.05 -0.48 -2.39; Al -0.28 -3.99 5.17; Ru -0.93 -3.25 -5.61; Ru 0.79 -5.09 -4.05; Ru 5.98 0.39 2.78; Al 5.07 1.35 -4.06; Ru -1.01 0.87 -6.52; Al 1.66 -3.25 -5.59; Al -1.78 3.20 -5.59; Al -1.82 4.83 4.27; Al 1.57 0.90 -6.46; Al -5.26 1.35 -4.06; Al -3.71 2.46 5.16; Ru 2.34 -3.98 5.05; Ru 4.06 2.45 5.08; Ru 0.75 -2.13 6.60; Al 0.09 -1.39 -7.04; Al -1.84 -2.13 6.62; Al -0.01 5.51 -4.74; Al 3.39 3.20 -5.59; Al 6.87 -0.48 -2.38; Al -6.94 0.37 2.63; Al -3.59 0.90 -6.47; Al 3.33 -2.13 6.61; Al 5.14 0.16 5.74; Ru -2.53 -1.39 -7.16; Ru 6.01 -0.92 -4.77; Ru -7.73 -0.01 0.04; Ru 0.70 1.99 7.45; Ru 4.24 -3.25 -5.60; Al -5.20 0.17 5.74; Ru 2.64 -1.39 -7.15; Ru 4.15 0.86 -6.52; Al -0.12 4.31 6.61; Al -1.89 2.00 7.47; Ru -0.96 -0.29 8.16; Ru -4.41 -2.13 6.61; Al 1.64 -0.29 8.14; Ru -2.69 4.31 6.60; Al -0.08 2.66 -7.93; Al 3.27 2.00 7.48; Ru 0.84 -6.24 5.68; Al -0.15 -5.55 -6.47; Ru -1.02 -4.46 7.44; Al -5.08 -1.39 -7.04; Ru -0.81 5.06 -7.15; Ru 2.47 2.70 -8.02; Al 1.55 -4.45 7.46; Al -3.53 -0.28 8.14; Ru -2.69 2.70 -8.02; Ru 0.75 -3.74 -8.02; Al 5.26 -1.39 -7.04; Ru -4.47 1.99 7.44; Al -1.80 -3.78 -7.93; Ru -6.18 0.87 -6.52; Ru 4.20 -0.29 8.16; Al -0.13 -2.60 8.99; Al 3.37 -3.78 -7.93; Ru -1.02 -1.69 -9.24; Ru 0.75 0.66 -9.41; Al 1.53 -1.73 -9.30; Ru 2.46 -2.60 8.99; Al -1.84 0.70 -9.54; Ru -2.71 -2.60 8.99; Ru -0.99 3.85 8.99; Al 1.60 3.85 8.99; Al -0.17 1.54 9.84; Al 3.33 0.70 -9.54; Al -3.64 -1.73 -9.30; Ru -6.13 -0.29 8.16; Ru 2.43 1.54 9.83; Ru 4.15 -1.69 -9.24; Ru -2.74 1.54 9.83; Al -3.57 3.85 8.99; Ru 0.70 4.75 -9.24; Ru -4.42 0.66 -9.41; Al -1.91 4.71 -9.30; Ru 0.75 -0.74 10.55; Al 6.81 -0.29 8.14; Al -1.83 -0.76 10.54; Ru 0.71 -4.91 9.83; Al -0.18 2.86 -10.70; Al 3.34 -0.76 10.54; Ru 5.91 0.66 -9.41; Al 5.00 1.53 9.83; Ru 0.65 -3.60 -10.64; Al 1.60 -5.74 -9.54; Ru 2.38 2.84 -10.64; Al -5.33 1.54 9.83; Ru -2.79 2.84 -10.64; Al -1.90 -3.59 -10.70; Ru -4.42 -0.74 10.55; Al -0.05 -1.20 -11.52; Al 3.26 -3.59 -10.70; Ru 2.52 -1.19 -11.44; Ru -2.65 -1.19 -11.44; Ru -1.00 -3.06 11.37; Al 1.59 -3.04 11.37; Ru 0.72 3.38 11.37; Al -0.10 5.69 10.54; Al -1.85 3.40 11.37; Ru 5.92 -0.74 10.55; Ru -1.07 1.07 -12.15; Al 1.50 1.05 -12.16; Al -3.57 -3.04 11.37; Ru 4.17 -3.06 11.37; Ru -0.93 5.26 -11.44; Al 5.12 -1.19 -11.52; Al -5.21 -1.19 -11.52; Al -3.66 1.05 -12.17; Ru 4.10 1.07 -12.15; Al -0.22 -5.39 -12.17; Ru -6.23 1.07 -12.15"}, "run_times": ["relaxations with the learned potential PET-MAD, which propose the guest's sites, 3 runs (128 to 180 atoms): 54 to 251 s each on 16 vCPUs (AMD EPYC, Intel Xeon).", "r²SCAN relaxation, 11 runs (128 to 180 atoms): 93 to 586 s each on 8 vCPUs (AMD EPYC, AMD EPYC 9755, Intel Xeon, Intel Xeon 6975P-C).", "r²SCAN single point, with a search for lower electronic states, in the DFT code, 8 runs (128 to 180 atoms): 162 to 1,431 s each on 16 vCPUs (AMD EPYC, AMD EPYC 9755, Intel Xeon, Intel Xeon 6975P-C).", "r²SCAN single point, with a search for lower electronic states, in the DFT code, 2 runs (128 to 180 atoms): 51 s each on one H200.", "PBEsol stresses of the perfect crystal, for its lattice, in the DFT code (2 atoms): 5 s on 16 vCPUs (AMD EPYC).", "PBEsol single point, with a search for lower electronic states, in the DFT code, 4 runs (128 to 180 atoms): 17 to 27 s each on one H200.", "RPBE stresses of the perfect crystal, for its lattice, in the DFT code (2 atoms): 5 s on 16 vCPUs (AMD EPYC).", "RPBE single point, with a search for lower electronic states, in the DFT code, 3 runs (128 to 180 atoms): 21 to 35 s each on one H100.", "PBEsol single point, with a search for lower electronic states, in the DFT code (180 atoms): 991 s on 16 vCPUs (Intel Xeon).", "RPBE single point, with a search for lower electronic states, in the DFT code (180 atoms): 376 s on 16 vCPUs (Intel Xeon).", "RPBE single point, with a search for lower electronic states, in the DFT code, 2 runs (180 atoms): 19 to 36 s each on one H200.", "r²SCAN relaxation, 4 runs (180 atoms): 804 to 1,931 s each on 16 vCPUs (AMD EPYC, AMD EPYC 9755).", "r²SCAN relaxation (180 atoms): 25 s on one H100.", "r²SCAN single point, with a search for lower electronic states, in the DFT code, 2 runs (180 atoms): 44 to 48 s each on one H100.", "PBEsol single point, with a search for lower electronic states, in the DFT code (180 atoms): 25 s on one H100."]}